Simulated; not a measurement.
{"formula": "NiTi4(PO4)6", "space_group": "R-3", "property": "relaxed structure and formation energy", "method": {"name": "r²SCAN+U (U = 2.4 eV on Ni and 1.4 eV on Ti)", "program": "dft", "known_error": "On oxides and halides with a U in our tests, it missed measured formation enthalpies by 0.03 eV per atom and volumes by 1% on average. Its competing phases and elements may have used any of our builds. Put on one zero, their energies agreed within 0.13 meV per atom in nine of ten, but about one magnetic run in fifty ended in another state."}, "notes": ["A learned potential took the relaxation's first steps, and DFT finished it. No distortion of lower symmetry was looked for, except any that an order of spins or orbitals brings, so the crystal may be unstable against one.", "The hull is built from a list of measured and predicted phases of these elements, in the same method. Most of those were relaxed by a learned potential and then loosely by DFT, which in a few left the potential's cell as it was.", "The energies of the metals with a U, and of O₂, F₂ and Cl₂, each have a shift that is fitted to measured formation enthalpies.", "A label such as Ti1 counts that element's sites, in the structure's order.", "The formation energy is relative to Ni's fitted energy, Ti's fitted energy, black P (measured enthalpies usually start from red P or else from white P, which lies higher) and O₂'s fitted energy.", "Our list of phases has no other structure of this formula, so none was compared.", "In our tests on oxides of divalent Mn or Ni, the gap in r²SCAN with a U was mostly too narrow, by up to 1.8 eV.", "r²SCAN+U can choose the wrong magnetic order, or give one to a crystal that really has none."], "caution": "Some of these results are doubtful; see the notes after them.", "values": {"formation_energy_eV_per_atom": -2.736, "energy_above_hull_meV_per_atom": 2, "band_gap_eV": 3.16, "gap_is_direct": true, "least_direct_gap_eV": 3.16, "density_g_per_cm3": 3.13, "volume_Å3_per_atom": 12.43, "magnetic_order": "ferromagnetic", "kind_of_order_is_decided_in_this_method": false, "net_moment_μB_per_formula_unit": 2.0, "dimensions_of_bonding": 3, "is_polar": false, "nearest_neighbours_Å": {"P–O": 1.51, "Ti–O": 1.86, "Ni–O": 2.13}, "neighbours": {"Ni": "6 O at 2.13 Å", "Ti1": "6 O (3 at 1.86 and 3 at 2.06 Å) [TiO₆ octahedron, uneven bonds, angles 77 to 100°]", "Ti2": "6 O (3 at 1.91 and 3 at 1.96 Å) [TiO₆ octahedron, angles 86 to 93°]", "P": "4 O at 1.51 to 1.55 Å", "O1, O2 and O4": "1 P at 1.51 to 1.54 Å and 1 Ti at 1.86 to 1.96 Å (P–O–Ti 142 to 161°)", "O3": "1 P at 1.55 Å, 1 Ti at 2.06 Å and 1 Ni at 2.13 Å"}, "shortest_distances_of_other_pairs_Å": {"Ni–Ti": 2.98}, "lowest_mixture_of_other_formulas": [{"formula": "TiP2O7", "space_group": "P2_1/c", "share_of_atoms": 0.571, "formation_energy_eV_per_atom": -2.761, "structure_is_by_analogy": true}, {"formula": "NiTi2O2(PO4)2", "space_group": "P2_1/c", "share_of_atoms": 0.429, "formation_energy_eV_per_atom": -2.706, "structure_is_from": "the Materials Project"}], "energy_above_that_mixture_meV_per_atom": 2}, "structure": {"cell": {"a": 8.578, "c": 20.483}, "sites": [["Ni", "3a", 0, 0, 0], ["Ti", "6c", 0, 0, 0.1456], ["Ti", "6c", 0, 0, 0.3692], ["P", "18f", 0.0084, 0.2927, 0.7458], ["O", "18f", 0.0072, 0.1901, 0.6859], ["O", "18f", 0.0136, 0.1931, 0.8079], ["O", "18f", 0.0298, 0.8454, 0.9246], ["O", "18f", 0.0189, 0.1958, 0.4196]], "relaxed_in": "r²SCAN+U (U = 2.4 eV on Ni and 1.4 eV on Ti)", "before_relaxation": {"source": "a calculated one from the Open Quantum Materials Database", "space_group": "R-3", "cell": {"a": 8.557, "c": 20.235}, "sites": [["Ni", "3a", 0, 0, 0], ["Ti", "6c", 0, 0, 0.1444], ["Ti", "6c", 0, 0, 0.3714], ["P", "18f", 0.0076, 0.2929, 0.7458], ["O", "18f", 0.0063, 0.1914, 0.6843], ["O", "18f", 0.0208, 0.1967, 0.8085], ["O", "18f", 0.0209, 0.8404, 0.9264], ["O", "18f", 0.0241, 0.1968, 0.4236]]}}, "notes_on_the_results": {"notes": ["Another state ties with parallel spins, which are shown by convention.", "Through its 6 O, Ni shares faces with 2 Ti, and corners with 6 P. Through its 6 O, Ti1 shares a face with 1 Ni, and corners with 6 P. Through its 6 O, Ti2 shares corners with 6 P. Through its 4 O, P shares corners with 1 Ni and 4 Ti.", "The magnetic order is undecided, since the lowest states are too close to rank with confidence. The spins lie 8.4 Å or more apart and hardly couple, so they would be paramagnetic at all but the lowest temperatures.", "Occupations of the d shells' natural orbitals, out of 1 for each spin, with U = 2.4 eV on Ni and 1.4 eV on Ti: Ni, majority 1.00 × 5 and minority 1.00 × 2, 0.99, 0.11 × 2; Ti1, 0.27 × 2, 0.17 × 2, 0.14 in both spins; Ti2, 0.27 × 2, 0.17 × 2, 0.15 in both spins.", "The band gap is direct, at Γ. Both edges of the gap belong to the minority spin."]}, "run_times": {"relaxation_and_ground_state": ["The learned potential PET-OMat, first guess at the structure, which DFT may not use (35 atoms): 9 s on 4 vCPUs (Intel Xeon).", "r²SCAN+U single point, 8 runs (spin-polarised): from 10 s (35 atoms, 3×3×3 k-mesh, light settings) to 48 s (70 atoms, 49 k-points) on 16 vCPUs (AMD EPYC), summing to 3.5 min.", "r²SCAN+U single point (35 atoms, 3×3×3 k-mesh, light settings): 10 s on 4 vCPUs (AMD EPYC).", "r²SCAN+U relaxation (35 atoms, 3×3×3 k-mesh, spin-polarised, 6 steps): 19 s on 16 vCPUs (AMD EPYC).", "r²SCAN+U single point with band energies, 2 runs (35 atoms, 98 k-points, spin-polarised): 18 s (bands at 3 k-points) and 35 s (bands at 43 k-points) on 16 vCPUs (AMD EPYC).", "Together these used 76 vCPU-minutes."]}}